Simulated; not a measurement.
{"property": "core-level binding energies and their shifts (XPS)", "surface": "α-cristobalite SiO₂(101) with 4.9 single silanols per nm²", "species": "AlF3 (aluminium trifluoride), adsorbed whole. Its Al is bonded to 1 O of the surface. It accepts 2 hydrogen bonds.", "structure_from": "r²SCAN+rVV10 in our DFT code relaxed it, after a search with a learned potential. It's the lowest structure found in which the adsorbate stays whole, and its reactions, which may lead lower, weren't searched for. In that functional it lies at -1.97 eV from the clean slab and the free adsorbate.", "series": ["Core levels after adsorption of compounds of Al on α-cristobalite SiO₂(101) with 4.9 single silanols per nm², changing the ligands", "Core levels after adsorption of the compounds MF3 on α-cristobalite SiO₂(101) with 4.9 single silanols per nm², changing the central atom M", "Core levels after adsorption of AlF3 on the metals, nitrides and oxides that meet in selective deposition, changing the surface"], "slab": "The slab was cut from the bulk crystal, with two sheets of tetrahedra. Its lowest layers are held at the bulk's places, and their cut bonds are capped with H. Its top was annealed with the learned potential PET-MAD-S 1.6, and r²SCAN+rVV10 then chose among several forms. Here its cell has 64 O, 32 Si, 16 H, Al and 3 F in all, on 1.63 nm², which makes 0.61 of the added species per nm².", "definition": "A binding energy is the energy that takes one electron out of that atom's core shell, with the other electrons relaxed and the nuclei held, as in the main line of an X-ray photoelectron spectrum (XPS). It counts from the clean face's vacuum level, with the substrate's own lines held where they are on the clean face, as spectra are aligned in practice. A measured spectrum counts from the sample's Fermi level, and so lies several eV lower, so it's the distances between the lines here, the substrate's included, that compare with one. A shift is this line less the other, so that a positive one is a higher binding energy. Its initial-state part is the change in the depth of the shell's Kohn–Sham level without a hole, and its final-state part is the rest, which is negative where the hole is better screened. Satellites, multiplets and vibrations are left out.", "method": "Plane-wave PAW DFT in VASP 6.6.1, in r²SCAN, HSE06 and PBEsol, all on that one structure, with a cutoff of 450 eV, real-space projectors, Gaussian smearing of 0.05 eV, the Γ point, and the Coulomb kernel cut off across the vacuum. The PAW files are O, Si_GW, H, Al_GW and F. Each energy is the difference of two self-consistent total energies, with and without the hole (ΔSCF). The hole is spherical and has no spin, and the rest of the core is frozen. The runs have no spin. The electron leaves the slab. Our own classical correction turns the thin slab, with a hole in every cell, into a thick solid with one hole. It treats the hole as a charge in a layered dielectric (after Komsa and Pasquarello, Phys. Rev. Lett. 110, 095505, 2013), whose permittivity is the slab's own answer to a field in r²SCAN. With a hole the bands' fillings are held, with few or no empty bands, so VASP's warnings of too few bands and of their order are expected. The energy is minimised until a step gains under 3 meV, or for at most 16 steps (twice, if those still gain over 30), in PBEsol from the ground state's orbitals, and then in each other functional from the last one's. That aims at the state which grows out of the ground state, though where the hole pulls an empty level down, electrons can drift into it. Charges are Bader's, from critic2, and count the hole's own. They're only a rough guide to a shift, since a hole makes its atom's basin swell, and the border between two atoms of one element moves easily. So a species' gain of Bader electrons overstates what the hole draws from the slab, most of all where its atom is bonded to the surface. A bond here is a distance within about 0.4 Å of the sum of two covalent radii.", "scale": "The calculation gives only differences, so each functional is made to match one measured line of each element, which no shift depends on: Al 2p3/2 at 72.7 eV from the Fermi level in aluminium (as given by Preobrajenski et al., 2021), with HSE06 made to match r²SCAN on AlCl3 gas instead; F 1s at 694.31 eV in HF gas (as given by Beach, 1985); O 1s at 539.9 eV in H2O gas (as given by Ozaki et al., 2016); Si 2p3/2 at 107.1 eV in SiH4 gas (our estimate from the 107.3 eV that Ozaki et al., 2016 give for Si 2p, which we take for the doublet's centre). ", "known_errors": "Our lab check was on OH, water and small molecules on oxides, half of them on TiO₂. r²SCAN missed 14 measured shifts between two lines of one element in one sample by 0.30 eV on average, or 11% of their mean size (HSE06 by 0.31 eV and PBEsol by 0.29 eV), and by 1.1 at most, and had the right sign in 14 of the 14 of 0.2 eV or more. It missed 4 distances between lines of unlike elements by 0.34 eV on average, or 0.16% (HSE06 by 0.26 eV and PBEsol by 0.53 eV), and by 0.5 at most. That met our own marks. It had no case like this one, with such a species on this sort of substrate, so these values' errors may be larger. The scale of Al is set in a metallic crystal, and carries over to other materials less well. On such scales r²SCAN's binding energies of gases were off from measurements by -0.1 to +0.1 eV for Sn, -1.2 to -0.3 eV for Ti, -1.1 to -0.3 eV for Cr, +0.3 to +0.4 eV for Fe and +0.2 to +0.9 eV for Co (at most 0.3%), and no other element was tested. A distance between such a line and another element's has that error too, and shifts between like compounds should be surer. On the molecules by which we chose the PAW files, r²SCAN's shifts differed on average from those of all-electron PySCF, whose whole core relaxes, by 0.15 eV for Al (6%; 6 molecules; 0.09 eV in the final-state part alone), 0.03 eV for F (3%; 8 molecules; 0.01 eV in the final-state part alone), 0.03 eV for O (2%; 8 molecules; 0.05 eV in the final-state part alone) and 0.18 eV for Si (7%; 6 molecules; 0.11 eV in the final-state part alone). In tests on a few insulators and semiconductors, a line moved by 0.03 eV on average and 0.16 at most with the holes twice as far apart, at the same coverage (21 holes, in PBEsol); by 0.03 eV on average and 0.10 at most with a thicker slab (9 holes, in PBEsol); by 0.01 eV on average and 0.08 at most with a finer k-mesh (15 holes, in PBEsol); by 0.03 eV on average and 0.13 at most with a cutoff of 600 eV and exact projectors (9 holes, in r²SCAN). Between our thin slabs of one compound, the distance of the substrate's own lines from each other varies by up to about 0.4 eV (0.7 in SrTiO₃). No shift of a surface species from a free molecule was checked against measurements, and such a one also has the error of the face's vacuum level. The lines are for this coverage, and include the field of the species in the other cells. In three PBEsol tests outside metals, a quarter of the coverage moved a line by 0.14 to 0.37 eV, or 14 to 27% of the species' change to the vacuum level. A line also depends on its structure: bonds 0.02 Å shorter moved one molecule's Hf 4f by 0.22 eV.", "substrate": {"about": "Its own lines are of a hole on one atom near the clean slab's middle, which is only 4 Å under its outermost atoms, moved by their initial-state shifts to the mean of that element's atoms there.", "binding_energy_eV": {"Si 2p3/2": {"r²SCAN": 108.64, "HSE06": 108.69, "PBEsol": 108.4}, "O 1s": {"r²SCAN": 537.97, "HSE06": 537.95, "PBEsol": 537.94}}, "electronic_permittivity_in_the_slab's_middle_in_r²SCAN": 2.2, "change_of_the_vacuum_level_from_the_clean_face's_in_r²SCAN_eV": 0.5}, "lines": [{"line": "Al 2p3/2", "atom": "Al1", "which_is": "Al in AlF3, bonded to 3 F, and to O of the surface", "atoms_like_it_with_itself": 1, "bond_lengths_ang": {"F": [1.64, 1.67, 1.67], "surface O": [1.88]}, "height_over_the_clean_face's_outermost_heavy_atom_ang": 1.6, "binding_energy_eV": {"r²SCAN": 81.19, "HSE06": 81.21, "PBEsol": 80.96}, "shifts": [{"from": "free AlF3's Al bonded to 3 F", "eV": {"r²SCAN": -2.37, "HSE06": -2.4, "PBEsol": -2.41}, "initial-state_part_in_r²SCAN_eV": -1.18, "final-state_part_in_r²SCAN_eV": -1.19}], "in_r²SCAN": {"bader_charge_without_and_with_the_hole_e": [2.51, 3.07], "species'_gain_of_bader_electrons_with_the_hole": 0.14, "correction_for_the_hole's_images_already_included_eV": 2.23}}, {"line": "F 1s", "atom": "F2", "which_is": "F in AlF3, bonded to Al", "atoms_like_it_with_itself": 1, "bond_lengths_ang": {"Al": [1.64]}, "height_over_the_clean_face's_outermost_heavy_atom_ang": 2.7, "binding_energy_eV": {"r²SCAN": 691.1, "HSE06": 691.06, "PBEsol": 691.1}, "shifts": [{"from": "free AlF3's F bonded to Al", "eV": {"r²SCAN": -2.03, "HSE06": -2.04, "PBEsol": -2.05}, "initial-state_part_in_r²SCAN_eV": -1.34, "final-state_part_in_r²SCAN_eV": -0.69}], "in_r²SCAN": {"bader_charge_without_and_with_the_hole_e": [-0.84, 0.03], "species'_gain_of_bader_electrons_with_the_hole": 0.07, "correction_for_the_hole's_images_already_included_eV": 2.34}}, {"line": "F 1s", "atom": "F3", "which_is": "F in AlF3, bonded to Al", "atoms_like_it_with_itself": 2, "bond_lengths_ang": {"Al": [1.67]}, "hydrogen_bonds": ["accepted from O, 1.75 Å from the H"], "height_over_the_clean_face's_outermost_heavy_atom_ang": 1.7, "binding_energy_eV": {"r²SCAN": 691.52, "HSE06": 691.46, "PBEsol": 691.51}, "shifts": [{"from": "free AlF3's F bonded to Al", "eV": {"r²SCAN": -1.62, "HSE06": -1.64, "PBEsol": -1.64}, "initial-state_part_in_r²SCAN_eV": -0.64, "final-state_part_in_r²SCAN_eV": -0.98}], "in_r²SCAN": {"bader_charge_without_and_with_the_hole_e": [-0.84, 0.01], "species'_gain_of_bader_electrons_with_the_hole": 0.09, "correction_for_the_hole's_images_already_included_eV": 2.24}}, {"line": "O 1s", "atom": "O4", "which_is": "surface O bonded to H and Si, and to Al of the species", "atoms_like_it_with_itself": 1, "bond_lengths_ang": {"H": [0.98], "Si": [1.7], "species Al": [1.88]}, "hydrogen_bonds": ["donated to O, 2.17 Å from the H"], "height_over_the_clean_face's_outermost_heavy_atom_ang": 0.0, "binding_energy_eV": {"r²SCAN": 540.45, "HSE06": 540.46, "PBEsol": 540.32}, "shifts": [{"from": "the substrate's own line", "eV": {"r²SCAN": 2.48, "HSE06": 2.51, "PBEsol": 2.37}, "initial-state_part_in_r²SCAN_eV": 1.96, "final-state_part_in_r²SCAN_eV": 0.52}], "in_r²SCAN": {"bader_charge_without_and_with_the_hole_e": [-1.53, -0.92], "correction_for_the_hole's_images_already_included_eV": 2.05}}], "agreement_of_the_functionals": {"shifts_whose_sign_they_agree_on": 4, "shifts_whose_sign_they_disagree_on": 0, "their_mean_span": "0.06 eV, or 3% of the shifts' mean size"}, "clean_face's_top_atoms'_binding_energies_in_r²SCAN_eV": ["O bonded to H and Si, 0.3 Å deep: 538.52", "O bonded to 2 Si, 1.3 Å deep: 538.13", "O bonded to 2 Si, 1.9 Å deep: 538.04", "O bonded to 2 Si, 2.9 Å deep: 537.98"], "structure": {"about": "In Å, with z along the outward normal. The atoms with lines are numbered, and the rest of the species and the slab's nearest atoms follow.", "cell_ang": [[12.857, 0.0, 0.0], [-2.052, 12.692, 0.0], [0.0, 0.0, 21.0]], "atoms": ["Al1 0.00 0.00 0.00", "F2 1.14 0.05 1.17", "F3 -1.11 -1.24 0.13", "O4 0.90 -0.51 -1.57", "F -0.69 1.45 -0.43", "H 1.02 -1.48 -1.64", "Si 1.14 0.30 -3.04", "H -2.31 -1.05 -1.13", "H -2.19 2.32 -1.03", "O 1.33 -0.88 -4.10", "O -0.19 1.13 -3.33", "O -2.70 -0.62 -1.91", "O 2.41 1.26 -2.89", "O -2.89 2.85 -1.46", "O 1.25 -3.62 -1.96", "H 2.11 -3.75 -1.52", "O 3.53 -2.02 -3.33"]}, "run_times": ["the ground state of a slab in VASP, in PBEsol and then r²SCAN and then HSE06, with its answer to a field (116 atoms): 1,358 s on 16 vCPUs (AMD EPYC).", "a core hole of a slab in VASP, in PBEsol and then r²SCAN and then HSE06, 4 runs (116 atoms): 519 to 824 s each on 16 vCPUs (AMD EPYC, Intel Xeon)."]}